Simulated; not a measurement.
{"formula": "Zn3Cr3O8", "space_group": "R-3m", "property": "orbital make-up of the electronic states", "method": {"name": "r²SCAN+U (U = 1 eV on Cr), with Löwdin's projections of the states", "program": "our DFT code", "known_error": "In our tests on eleven compounds of Cr to Ni, VASP's U, which acts on other orbitals than our DFT code's, gave the d states 1 to 9 points more of the valence edge, in one made the lowest empty state another band's, and moved the d states' centre up by up to 0.4 eV and the anion's p down by up to 0.6 in the five where those were compared, while another choice of orbitals often changes a share by 10 to 60% of itself."}, "notes": ["Our DFT code projects the states on free atoms' orbitals, made orthogonal by Löwdin's method, and our own script averages over energy, so counts and shares are approximate.", "A shell's centre is the mean energy of the middle 80% of its filled states, over all its element's atoms, and its marks are the means around their 10% and 90% points. Its count includes its share of the bonds, so a formally empty shell has one too.", "What a shell has below the lowest energy that is counted, as in the 2s bands of N, O and F, is left out, so its count can be short.", "In our tests against measurement (in arXiv:1505.05245 and arXiv:2007.11150), r²SCAN put the d states of Zn and Cd 1.6 to 3.2 eV too high.", "Energies are from the Fermi level, and states are counted down to −12 eV, or −17 for Zn 3d. A shell may have gaps between its marks, so its centre is a mean and needn't be a level. Weight in a distant band can pull a mark far out, and the centre too.", "The U lowers the filled states of the shell that it acts on and raises the empty ones, so these figures depend on its size.", "Densities of states are of both spins, and are converged to about 5%, except beside narrow peaks and in dips. Those at the Fermi level are averaged over about 0.1 eV, so beside a steep edge they take in its tail.", "The rest of the states lies in shells that aren't named, such as most elements' outer s, or in no orbital, as between the atoms. Most metals' empty p shells aren't projected on, so their neighbours' counts and shares take in part of that weight.", "The remaining notes are on the crystal's structure and ground state.", "r²SCAN+U can choose the wrong magnetic order, or give one to a crystal that really has none."], "caution": "The crystal's structure or ground state is in some doubt; see the notes after the results.", "structure": {"cell": {"a": 5.9, "c": 14.433}, "sites": [["Zn", "3a", 0, 0, 0], ["Zn", "6c", 0, 0, 0.3778], ["Cr", "9d", 0.5, 0, 0.5], ["O", "6c", 0, 0, 0.2399], ["O", "18h", 0.1543, 0.8457, 0.093]], "relaxed_in": "r²SCAN+U (U = 1 eV on Cr)", "starting_structure": "a calculated one from the Alexandria database"}, "values": {"filled_shells": {"Zn 3d": {"electrons_per_atom": 9.9, "centre_eV": -5.21, "lower_mark_eV": -6.3, "upper_mark_eV": -3.0}, "Cr 3d": {"electrons_per_atom": 4.0, "centre_eV": -2.64, "lower_mark_eV": -6.0, "upper_mark_eV": -0.5}, "O 2p": {"electrons_per_atom": 5.1, "centre_eV": -3.82, "lower_mark_eV": -6.3, "upper_mark_eV": -1.3}}, "states_at_the_fermi_level_per_eV_per_atom": 0.28, "mean_states_per_eV_per_atom_in_ranges_from_the_fermi_level": {"−1.5 to 0 eV": 0.53, "−0.3 to 0 eV": 0.24, "0 to 0.3 eV": 0.23, "0 to 1.5 eV": 0.047}, "shares_at_the_fermi_level_percent": {"Cr 3d": 46, "O 2p": 44, "Zn 3d": 5, "the rest": 4}, "states_at_the_fermi_level_per_eV_per_atom_of_its_element": {"Zn 3d": 0.072, "Cr 3d": 0.62, "O 2p": 0.22}}, "ground_state": {"method": "r²SCAN+U", "program": "our DFT code", "energy_above_hull_meV_per_atom": 28, "magnetic_order": "ferromagnetic"}, "notes_on_the_results": {"notes": ["Within 1.5 eV of the Fermi level the density of states, per eV and atom and averaged over about 0.1 eV, is highest (0.86) at −1.00 eV. It stays above half of that from −1.43 to −0.38 eV. Within 1.5 eV of the Fermi level it is lowest (0.000) at +1.35 eV.", "The remaining notes are on the crystal's structure and ground state.", "The electrons with a U may settle in several states, and this is the lowest that a search found in this cell.", "The crystal comes out as a metal with its U, which suits insulators: a U favours moments, and an order of charges or orbitals that would open a gap can be missed."]}, "run_times": {"this_property": ["Our DFT code, r²SCAN+U single point with density of states (14 atoms, 8×8×8 k-mesh, 14×14×14 k-mesh for the density of states, spin-polarised): 59 s on 16 vCPUs (AMD EPYC)."]}}